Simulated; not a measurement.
{"formula": "La3CuSiS7", "space_group": "P6_3", "property": "point defect", "of": {"defect": "Zr on La's site"}, "method": {"name": "DD-RSH-CAM supercell at one k-point, with the atoms held where r²SCAN left them after a search in PBEsol, and corrected for its size", "program": "VASP 6.6.1, with our DFT code for the band gap and the permittivities, and pydefect 0.10.1 for the correction", "known_error": "Seventeen donors' levels were 0.19 eV from measured ones on average, but the six deeper than 0.1 eV were 0.4 off and the worst 1.7."}, "notes": ["Charges from +1 to −1 were calculated, in a supercell of 48 atoms whose images lie 10.4 Å apart. There, at one mean-value k-point, away from Γ, VASP relaxed twelve defect structures with PBEsol, and then, with r²SCAN, the best at each charge that the defect held. A relaxation stops, often at its first step in the second functional, once it is predicted to gain under 4 meV more in the first or 8 meV in the second, and that gain is counted. One that runs out of steps may have up to 50 meV left. The size correction (after Kumagai and Oba) uses a static permittivity of 14.1 to 15.8 by axis.", "Where Zr has a partly filled d or f shell, its levels are less sure, since its structures and spins come from semilocal functionals, and a hybrid too can misplace such a shell. Much of the conduction-band bottom lies on La, whose 4f levels r²SCAN misplaces, so the defect's levels are less sure than usual.", "Only the nearest neighbours are listed, so longer bonds may be left out.", "The remaining notes are on the crystal's structure and ground state.", "r²SCAN puts Cu's and Ag's filled d levels too high, so such a compound's gap is typically 0.6 to 1.1 eV too narrow, and can close."], "values": {"host_band_gap_eV": 3.05, "stable_charges": [1, 0], "further_charges_may_be_stable": true, "transition_levels": [{"charges": "+1/0", "above_valence_band_eV": 2.27, "below_conduction_band_eV": 0.78}]}, "structure": {"cell": {"a": 10.358, "c": 5.851}, "sites": [["La", "6c", 0.1233, 0.3568, 0], ["Cu", "2a", 0, 0, 0.0223], ["Si", "2b", "1/3", "2/3", 0.4138], ["S", "2b", "1/3", "2/3", 0.7732], ["S", "6c", 0.0843, 0.2466, 0.5135], ["S", "6c", 0.1161, 0.5899, 0.2752]], "relaxed_in": "r²SCAN", "starting_structure": "a calculated one from the Materials Project"}, "ground_state": {"method": "r²SCAN", "program": "our DFT code", "energy_above_hull_meV_per_atom": 0, "magnetic_order": "none"}, "notes_on_the_results": {"notes": ["VASP then ran DD-RSH-CAM on four of the defect's structures and on the perfect cell, with the atoms held. Those are the states that were stable in r²SCAN or might become so, with any other spin that lay lowest in PBEsol but that neither of the two could hold, and the hybrid hasn't tested any other charge. The valence-band top is the perfect cell's highest level, moved by r²SCAN's step from its k-point to the true top, and the gap of 3.1 eV is DD-RSH-CAM's by our DFT code. DD-RSH-CAM's share of exact exchange falls from 100% at short range to 15% at long range, which is the inverse of the crystal's electronic permittivity, and is half way between at 0.4 Å. In our tests DD-RSH-CAM gives Cu₂O its measured gap, but makes those of CuCl, CuBr and CuI 0.5 to 0.8 eV too wide.", "As the Fermi level rises through the gap, the defect's charge goes from +1 to 0. (+1/0) lies 2.27 eV above the valence-band top and 0.78 eV below the conduction-band bottom. No negative state was found to be stable in the gap (but no starting structure put a second electron into the first one's distortion).", "Counting from the valence-band top, the study from r²SCAN's energies, in HSE06's gap of 2.7 eV, has (+1/0) at 1.99 eV. That puts (+1/0) 0.69 eV below HSE06's conduction-band bottom. That study's energy at a charge of 0 isn't plain r²SCAN's, whose self-interaction tends to spread a carrier. The trapped electron's energy is taken from its orbital, as calculated in the same structure without that carrier.", "At a charge of +1, it has 8 S at 2.58 to 3.14 Å and 1 Cu at 3.00 Å, where La had 8 S at 2.88 to 3.17 Å and 1 Cu at 3.25 Å. At a charge of 0, with one unpaired electron and 89% of the atoms' spin on one Zr, it has 8 S at 2.70 to 3.08 Å and 1 Cu at 3.13 Å, where La had 8 S at 2.88 to 3.17 Å and 1 Cu at 3.25 Å.", "With self-interaction taken out, the study in r²SCAN traps an electron 0.69 eV from the conduction-band bottom, at a charge of 0. Methods can differ by half an eV or more on such a carrier, even on one structure."]}, "run_times": {"this_property": ["Our DFT code, r²SCAN DFPT permittivity and Born charges with their ground state (24 atoms, 45 k-points, further k-points of its own for the field's response): 49 s on 16 vCPUs (AMD EPYC).", "Our DFT code, RPA@r²SCAN dielectric matrix at one q-point with its ground state (24 atoms, 2 k-points, 2,268 empty bands, 100 eV screening cutoff): 2.0 min on 16 vCPUs (AMD EPYC).", "Our DFT code, DD-RSH-CAM single point (24 atoms, 36 k-points): 2.0 min on 32 vCPUs (AMD EPYC).", "Our DFT code, DD-RSH-CAM's screened stand-in single point with band energies (24 atoms, 36 k-points, bands at 2 k-points): 3.9 min on 32 vCPUs (AMD EPYC).", "Our DFT code, r²SCAN single point (24 atoms, 36 k-points): 25 s on 4 vCPUs (AMD EPYC).", "Our DFT code, HSE06 single point with band energies (24 atoms, 36 k-points, bands at 2 k-points): 3.6 min on 32 vCPUs (AMD EPYC).", "Our DFT code, r²SCAN single point with band energies (24 atoms, 45 k-points, bands at 4 k-points): 33 s on 4 vCPUs (AMD EPYC).", "Our DFT code, r²SCAN DFPT Γ-point phonons, permittivity and Born charges with their ground state (24 atoms, 45 k-points, further k-points of its own for the field's response): 2.7 min on 16 vCPUs (AMD EPYC).", "pydefect, finite-size charge corrections, 19 runs: 1 to 4 s each on 4 vCPUs, summing to 43 s.", "Its runs, timed or not, include those on the perfect crystal, and the semilocal search for the defect's structures."]}}